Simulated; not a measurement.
{"formula": "Nb2V2C3", "space_group": "C2/m", "property": "relaxed structure and formation energy", "method": {"name": "r²SCAN", "program": "dft", "known_error": "On alloys and other crystals with few anions or none in our tests, it missed measured formation enthalpies by 0.05 eV per atom and volumes by 1.5% on average. Its competing phases and elements may have used any of our builds. Put on one zero, their energies agreed within 0.13 meV per atom in nine of ten, but about one magnetic run in fifty ended in another state."}, "notes": ["A learned potential took the relaxation's first steps, and DFT finished it. No distortion of lower symmetry was looked for, except any that an order of spins or orbitals brings, so the crystal may be unstable against one.", "The hull is built from a list of measured and predicted phases of these elements, in the same method. Most of those were relaxed by a learned potential and then loosely by DFT, which in a few left the potential's cell as it was.", "In our tests the cohesive energies of 22 transition metals missed by 0.4 eV per atom on average, and a compound carries its elements' errors in proportion.", "The states at the Fermi level are averaged over about 0.1 eV.", "A label such as C1 counts that element's sites, in the structure's order.", "The formation energy is relative to bcc Nb, bcc V and graphite.", "Our list of phases has no other structure of this formula, so none was compared."], "structure": {"cell": {"a": 10.388, "b": 3.073, "c": 5.219, "beta": 106.64}, "sites": [["Nb", "4i", 0.3832, 0, 0.1432], ["V", "4i", 0.1475, 0, 0.3489], ["C", "2a", 0, 0, 0], ["C", "4i", 0.2477, 0, 0.7442]], "relaxed_in": "r²SCAN", "before_relaxation": {"source": "a calculated one from the Alexandria database", "space_group": "C2/m", "cell": {"a": 10.433, "b": 3.088, "c": 5.252, "beta": 106.38}, "sites": [["Nb", "4i", 0.3828, 0, 0.1417], ["V", "4i", 0.1472, 0, 0.3496], ["C", "2a", 0, 0, 0], ["C", "4i", 0.2476, 0, 0.7433]]}}, "values": {"formation_energy_eV_per_atom": -0.657, "energy_above_hull_meV_per_atom": 6, "cohesive_energy_eV_per_atom": 7.09, "band_gap_eV": 0.0, "states_at_fermi_level_per_eV_per_atom": 0.5, "unenhanced_sommerfeld_coefficient_mJ_per_K2_per_mol_of_atoms": 1.17, "density_g_per_cm3": 6.73, "volume_Å3_per_atom": 11.4, "magnetic_order": "none", "dimensions_of_bonding": 3, "is_polar": false, "nearest_neighbours_Å": {"V–C": 2.02, "Nb–C": 2.15}, "neighbours": {"Nb": "5 C (1 at 2.15, 2 at 2.22 and 2 at 2.24 Å), 7 V at 2.93 to 3.16 Å and 5 Nb (2 at 3.07, 2 at 3.14 and 1 at 3.19 Å)", "V": "4 C (3 at 2.02 and 1 at 2.03 Å), 4 V (2 at 2.73 and 2 at 3.07 Å) and 7 Nb at 2.93 to 3.16 Å", "C1": "2 V at 2.02 Å and 4 Nb at 2.22 Å", "C2": "3 V (2 at 2.02 and 1 at 2.03 Å) and 3 Nb (1 at 2.15 and 2 at 2.24 Å)"}, "lowest_mixture_of_other_formulas": [{"formula": "Nb6C5", "space_group": "P3_112", "share_of_atoms": 0.524, "formation_energy_eV_per_atom": -0.702, "structure_is_by_analogy": true}, {"formula": "V6C5", "space_group": "P3_112", "share_of_atoms": 0.262, "formation_energy_eV_per_atom": -0.662, "structure_is_from": "the Materials Project"}, {"formula": "V2C", "space_group": "Pnma", "share_of_atoms": 0.214, "formation_energy_eV_per_atom": -0.572, "structure_is_by_analogy": true}], "energy_above_that_mixture_meV_per_atom": 6}, "notes_on_the_results": {"notes": ["Through its 5 C, Nb shares edges with 5 Nb and 3 V, and corners with 2 Nb (Nb–C–Nb 180°) and 7 V. Through its 4 C, V shares edges with 3 Nb and 2 V, and corners with 7 Nb and 3 V (V–C–V 99 to 180°).", "The V₂C in the mixture lies 9 meV per atom below a measured form, which is in space group Pbcn (COD 1533881).", "The relaxed crystal is itself among the listed phases, one from Alexandria.", "No lower state came from starting with parallel or opposed spins."]}, "run_times": {"relaxation_and_ground_state": ["The learned potential PET-OMat, first guess at the structure, which DFT may not use (7 atoms): 8 s on 4 vCPUs (AMD EPYC).", "r²SCAN single point, 8 runs (7 atoms): from 7 s (480 k-points, light settings) to 15 s (432 k-points, spin-polarised, light settings) on 4 vCPUs (AMD EPYC), summing to 84 s.", "r²SCAN single point, 5 runs: from 7 s (7 atoms, 1,152 k-points) to 14 s (14 atoms, 240 k-points, spin-polarised, light settings) on 16 vCPUs (AMD EPYC), summing to 53 s.", "r²SCAN relaxation, 2 runs (7 atoms): 12 s (525 k-points, 6 steps) and 12 s (1,152 k-points, 3 steps) on 16 vCPUs (AMD EPYC).", "r²SCAN single point with band energies (7 atoms, 600 k-points, bands at 732 k-points): 13 s on 16 vCPUs (AMD EPYC).", "Together these used 30 vCPU-minutes."]}}